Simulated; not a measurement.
{"formula": "Cs2PtP2", "space_group": "Cmcm", "property": "spin–orbit splittings at the band edges", "method": {"name": "r²SCAN with spin–orbit coupling", "program": "dft", "known_error": "In our tests on 11 semiconductors with no atom heavier than tellurium, r²SCAN's split-off energies were typically 5% under the measured ones (in Carrier and Wei, arXiv:cond-mat/0403409), while its gaps are usually too narrow, and its spin splittings have had only one test against measurement (Sakano et al., arXiv:1205.3005)."}, "notes": ["The bands, and so the gap, were made self-consistent with spin–orbit coupling, with no atom moved.", "The crystal has an inversion, which with time reversal keeps every level twofold, so no band's spins are split.", "Coordinates of k are in the reciprocal axes of the conventional cell."], "caution": "The crystal's structure or ground state is in some doubt; see the notes after the results.", "structure": {"cell": {"a": 6.756, "b": 14.771, "c": 6.249}, "sites": [["Cs", "4c", 0, 0.2119, 0.25], ["Cs", "4c", 0, 0.5839, 0.25], ["Pt", "4a", 0, 0, 0], ["P", "8g", 0.1614, 0.9012, 0.25]], "relaxed_in": "r²SCAN+rVV10", "starting_structure": "a calculated one, made by putting other elements into a structure from the Materials Project or the Crystallography Open Database and relaxing it with the learned potential PET-OMat"}, "values": {"r²SCAN_gap_without_the_coupling_eV": 0.88, "r²SCAN_gap_with_the_coupling_eV": 0.85, "valence_top_at": "Γ", "conduction_bottom_at": "near k = (0.6, 0, 0.31)", "valence_spin_splitting_meV": 0, "valence_spin_splitting_coefficient_α_eV_Å": 0, "conduction_spin_splitting_meV": 0, "conduction_spin_splitting_coefficient_α_eV_Å": 0}, "ground_state": {"method": "r²SCAN+rVV10", "program": "dft", "energy_above_hull_meV_per_atom": 0, "magnetic_order": "none"}, "notes_on_the_results": {"notes": ["Without the coupling, neither edge is a threefold level that lies clear of the other bands, so no split-off energy is given.", "The remaining notes are on the crystal's structure and ground state.", "At its size, the gap in r²SCAN+rVV10 is typically 20 to 40% too narrow, by our tests, and can be under half the real one."]}, "run_times": {"this_property": ["r²SCAN single point, 2 runs (10 atoms): 11 s (36 k-points) and 15 s (128 k-points) on 4 vCPUs (Intel Xeon).", "r²SCAN single point with band energies (10 atoms, 90 k-points, bands at 97 k-points): 10 s on 16 vCPUs (Intel Xeon).", "r²SCAN single point with band energies (10 atoms, 90 k-points, bands at 21 k-points): 20 s on 4 vCPUs (Intel Xeon).", "r²SCAN+SOC single point with band energies (10 atoms, 48 k-points, with a search for the band edges over many further k-points): 18 s on 16 vCPUs (Intel Xeon).", "Together these used 11 vCPU-minutes."]}}